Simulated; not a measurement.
{"formula": "Co2GeF8", "space_group": "P-1", "property": "magnetic ordering temperature, exchange couplings and magnons", "method": {"name": "r²SCAN+U (U = 2.3 eV on Co) fit to collinear orders' energies, with a classical Monte Carlo", "program": "The DFT code and UppASD 6.0.2", "known_error": "On oxides and fluorides with a U it was mostly too low, and came within a quarter of the measured ordering temperature for 7 of 9 in our first test but only 1 of 11 in a second, where it gave 0.1 to 2 times the measured one, and it was far too high for a ferromagnetic iodide."}, "notes": ["The couplings are from the energies of collinear orders, with the relaxed crystal held. 24 runs were made, in cells of up to 44 atoms. The k-meshes have 18 to 36 points.", "The Curie–Weiss temperature is much rougher than an ordering temperature, and can have the wrong sign where couplings compete.", "A coupling's neighbours are the number of such pairs that an atom of its first site has, on average.", "With the same couplings, quantum spins S would have mean-field and Curie–Weiss temperatures (S + 1)/S times as large as these classical ones.", "With a U the couplings and magnons may still be too strong. Classical spins order too low, which can hide that in the temperature.", "The remaining notes are on the crystal's structure and ground state.", "The crystal's structure is within 0.1 Å of space group C2/m.", "In our tests on five chlorides and bromides, the gap in r²SCAN with a U was up to 1.5 eV too narrow. We have tested no fluoride, whose gap may be several eV too narrow.", "r²SCAN+U can choose the wrong magnetic order, or give one to a crystal that really has none.", "With a U, an order of the d orbitals can distort a crystal far more than it really does."], "caution": "Some of these results are doubtful; see the notes after them.", "values": {"neel_temperature_K": null, "mean_field_temperature_K": 45, "curie_weiss_temperature_K": -37, "model_keeps_the_order": true, "magnon_bandwidth_meV": 8.8, "fastest_magnon_speed_km_per_s": 4.4, "mean_spins_with_what_they_induce_μB": {"Co": 3.0}, "chief_couplings": [{"pair": "Co–Co", "distance_Å": 3.05, "neighbours": 1, "spins": "opposed", "J_meV": 0.25}, {"pair": "Co–Co", "distance_Å": 3.09, "neighbours": 1, "spins": "parallel", "J_meV": 1.34}, {"pair": "Co–Co", "distance_Å": 4.25, "neighbours": 2, "spins": "opposed", "J_meV": -4.95}, {"pair": "Co–Co", "distance_Å": 4.63, "neighbours": 1, "spins": "opposed", "J_meV": -0.05}, {"pair": "Co–Co", "distance_Å": 5.57, "neighbours": 2, "spins": "opposed", "J_meV": -0.14}, {"pair": "Co–Co", "distance_Å": 5.6, "neighbours": 2, "spins": "parallel", "J_meV": -0.14}, {"pair": "Co–Co", "distance_Å": 6.64, "neighbours": 2, "spins": "opposed", "J_meV": -0.28}, {"pair": "Co–Co", "distance_Å": 6.78, "neighbours": 1, "spins": "opposed", "J_meV": -0.03}]}, "structure": {"cell": {"a": 4.255, "b": 5.566, "c": 5.596, "alpha": 73.04, "beta": 88.71, "gamma": 88.12}, "sites": [["Co", "2i", 0.2553, 0.3744, 0.3792], ["Ge", "1a", 0, 0, 0], ["F", "2i", 0.2205, 0.0938, 0.7097], ["F", "2i", 0.2275, 0.7107, 0.0979], ["F", "2i", 0.2562, 0.6003, 0.604], ["F", "2i", 0.2591, 0.1576, 0.1504]], "relaxed_in": "r²SCAN+U (U = 2.3 eV on Co)", "starting_structure": "a calculated one from the Alexandria database"}, "ground_state": {"method": "r²SCAN+U", "program": "dft", "energy_above_hull_meV_per_atom": 68, "magnetic_order": "antiferromagnetic"}, "notes_on_the_results": {"notes": ["They are fitted to E = −Σ J e·e over pairs of unit vectors, so a positive J favours parallel spins. There are 16 couplings, out to 7.1 Å, which take in those of longer bonds. Of the couplings, 8 are too small to tell from none, and taken as none. The fit has no separate term for one bond within that reach, at 7.11 Å, so its coupling is either missing or taken in by others. The fit misses the energies by 0.02 meV per spin, where those energies span 12 meV per spin.", "All of one atom's couplings add up to: Co +11.6 meV. In such a sum each counts as positive where it favours this order. In the model, parallel spins lie 11 meV per spin above this order, with the structure held.", "This order isn't quite stable in the model, but cooling it in UppASD finds nothing that is lower by a thousandth of its energy.", "In a classical Monte Carlo (UppASD) it orders at 18 K, against 45 K in mean field. In one direction the order has next to no stiffness, so the Monte Carlo's figure depends much on the shape of the sample that was simulated, and isn't given as a value.", "The magnons are from linear spin-wave theory without anisotropy. The long waves' speed in the slowest direction couldn't be settled.", "The remaining notes are on the crystal's structure and ground state.", "The crystal's relaxation began in space group C2/m with 11 atoms in the primitive cell, and didn't keep that symmetry."]}, "run_times": {"this_property": ["r²SCAN+U single point, 24 runs (spin-polarised): from 10 s (22 atoms, 36 k-points) to 32 s (44 atoms, 24 k-points) on 16 vCPUs (AMD EPYC), summing to 7.9 min.", "UppASD, classical Heisenberg Monte Carlo temperature scan with the model's ground state and spin waves (4 spins and 24 couplings per cell, supercells of some thousands of spins): 21 s on 16 vCPUs (Intel Xeon).", "Together these used 2.2 vCPU-hours."]}}